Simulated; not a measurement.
{"formula": "CdZn4S5", "space_group": "P3m1", "property": "point defect", "of": {"defect": "Li on Cd's site", "site": ["Cd", "1a", 0, 0, 0.2094]}, "method": {"name": "DD-RSH-CAM supercell at one k-point, with the atoms held where r²SCAN left them after a search in PBEsol, and corrected for its size", "program": "VASP 6.6.1, with our DFT code for the band gap and the permittivities, and pydefect 0.10.1 for the correction", "known_error": "Four deep acceptors' levels were 0.4 to 1.2 eV deeper than measured."}, "notes": ["The exact exchange is cut off at 9.6 Å, the radius of a sphere of the supercell's volume, but the nearest images lie only 11.6 Å apart. A bond's or an ion's electrons spread over an Å or two, so they partly exchange with their own copies, which lowers the valence band, and can put a level in DD-RSH-CAM too high in the gap by perhaps 0.2 eV.", "The remaining notes are on the crystal's structure and ground state.", "The gap in r²SCAN is typically 20 to 30% too narrow, by our tests."], "caution": "Some of these results are doubtful; see the notes after them.", "structure": {"cell": {"a": 3.864, "c": 31.972}, "sites": [["Cd", "1a", 0, 0, 0], ["Cd", "1a", 0, 0, 0.2094], ["Zn", "1a", 0, 0, 0.4092], ["Zn", "1a", 0, 0, 0.6029], ["Zn", "1a", 0, 0, 0.7966], ["Zn", "1b", "1/3", "2/3", 0.1027], ["Zn", "1b", "1/3", "2/3", 0.3123], ["Zn", "1b", "1/3", "2/3", 0.506], ["Zn", "1b", "1/3", "2/3", 0.6998], ["Zn", "1b", "1/3", "2/3", 0.8932], ["S", "1a", 0, 0, 0.0791], ["S", "1a", 0, 0, 0.2885], ["S", "1a", 0, 0, 0.4822], ["S", "1a", 0, 0, 0.676], ["S", "1a", 0, 0, 0.8697], ["S", "1b", "1/3", "2/3", 0.1754], ["S", "1b", "1/3", "2/3", 0.3854], ["S", "1b", "1/3", "2/3", 0.5791], ["S", "1b", "1/3", "2/3", 0.7728], ["S", "1b", "1/3", "2/3", 0.9659]], "relaxed_in": "r²SCAN", "starting_structure": "a calculated one from the Materials Project"}, "values": {"stable_charges": null, "transition_levels": null}, "ground_state": {"method": "r²SCAN", "program": "our DFT code", "energy_above_hull_meV_per_atom": 23, "magnetic_order": "none"}, "notes_on_the_results": {"notes": ["Charges from +1 to −1 were calculated, in a supercell of 180 atoms whose images lie 11.6 Å apart. There, at one mean-value k-point, away from Γ, VASP relaxed ten defect structures with PBEsol, and then, with r²SCAN, the best at each charge that the defect held. A relaxation stops, often at its first step in the second functional, once it is predicted to gain under 4 meV more in the first or 8 meV in the second, and that gain is counted. One that runs out of steps may have up to 50 meV left. The size correction (after Kumagai and Oba) uses a static permittivity of 8.5 to 8.8 by axis. Of two sites it is on the one that is lowest at a charge of −1, by 0.17 eV in PBEsol. Its other charges were started only there, and on another site its levels may differ.", "VASP then ran DD-RSH-CAM on three of the defect's structures and on the perfect cell, with the atoms held. Those are the states that were stable in r²SCAN or might become so, and the hybrid hasn't tested any other charge. The valence-band top is the perfect cell's highest level, moved by r²SCAN's step from its k-point to the true top, and the gap of 3.1 eV is DD-RSH-CAM's by our DFT code. DD-RSH-CAM's share of exact exchange falls from 100% at short range to 18% at long range, which is the inverse of the crystal's electronic permittivity, and is half way between at 0.4 Å.", "Its levels in DD-RSH-CAM aren't settled, since the exact exchange reaches too far for a supercell of this shape.", "Counting from the valence-band top, the study from r²SCAN's energies, in HSE06's gap of 2.6 eV, has (0/−1) not settled.", "These further numbers aren't settled. By DD-RSH-CAM's own states, at +1, 0 and −1, (+1/0) lies 0.46 eV above the valence-band top, and (0/−1) lies 0.57 eV above the valence-band top."]}, "run_times": {"this_property": ["Our DFT code, r²SCAN DFPT permittivity and Born charges with their ground state (20 atoms, 49 k-points, further k-points of its own for the field's response): 84 s on 16 vCPUs (AMD EPYC).", "Our DFT code, RPA@r²SCAN dielectric matrix at one q-point with its ground state (20 atoms, 4 k-points, 1,724 empty bands, 150 eV screening cutoff): 47 s on 16 vCPUs (AMD EPYC).", "Our DFT code, DD-RSH-CAM single point (20 atoms, 36 k-points): 1.7 min on 16 vCPUs (AMD EPYC).", "Our DFT code, r²SCAN single point (20 atoms, 36 k-points): 11 s on 4 vCPUs (Intel Xeon 6975P-C).", "Our DFT code, HSE06 single point (20 atoms, 36 k-points): 73 s on 16 vCPUs (AMD EPYC).", "Our DFT code, r²SCAN single point with band energies (20 atoms, 64 k-points, bands at 4 k-points): 19 s on 4 vCPUs (AMD EPYC).", "Our DFT code, r²SCAN DFPT Γ-point phonons, permittivity and Born charges with their ground state (20 atoms, 49 k-points, further k-points of its own for the field's response): 2.2 min on 16 vCPUs (AMD EPYC).", "pydefect, finite-size charge corrections, 18 runs: 3 to 12 s each on 4 vCPUs, summing to 74 s.", "Its runs, timed or not, include those on the perfect crystal, and the semilocal search for the defect's structures."]}}